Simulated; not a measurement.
{"formula": "SrCo2Si", "space_group": "R-3m", "property": "magnetic ground state among collinear orders", "method": {"name": "r²SCAN", "program": "dft", "known_error": "On metals of V to Ni other than oxides and halides in our tests, it told rightly whether a magnet has a net moment or is an antiferromagnet in 82 of 96, made strong magnets' net moments 14% too large on average, and gave moments to 13 of 22 that have no magnetic order. Its competing phases and elements may have used any of our builds. Put on one zero, their energies agreed within 0.13 meV per atom in nine of ten, but about one magnetic run in fifty ended in another state."}, "notes": ["The moments are spins alone, and a site's is that within a sphere whose radius is about 0.4 of its atom's shortest bond.", "r²SCAN puts the magnetic metals Cr, Fe and Co too low in energy beside many of their compounds, so one that has been made can seem unstable, most of all where that element is among its competing phases.", "Plain r²SCAN's moments in the antiferromagnetic metals that we tested were about right where the measured ones are large, but 1 to 2 μB too high where those are about 2 μB or less. Plain r²SCAN also gives moments, small or large, to many metals that have no magnetic order."], "caution": "Some of these results are doubtful; see the notes after them.", "structure": {"cell": {"a": 4.067, "c": 16.238}, "sites": [["Sr", "3a", 0, 0, 0], ["Co", "6c", 0, 0, 0.1784], ["Si", "3b", 0, 0, 0.5]], "relaxed_in": "r²SCAN", "starting_structure": "a calculated one from the Alexandria database"}, "values": {"magnetic_order": "antiferromagnetic", "kind_of_order_is_decided_in_this_method": false, "net_moment_μB_per_formula_unit": 0.0, "site_moments_μB": {"Co": [1.69, -1.69]}, "list_of_orders": [{"order": "the ground state's order (spins opposed in none of the Co–Co pairs at 2.38 Å and all at 5.55 Å)", "energy_meV_per_magnetic_atom": -1.5}, {"order": "parallel spins", "energy_meV_per_magnetic_atom": 0}, {"order": "spins opposed in 1/6 of the Co–Co pairs at 2.38 Å and 5/6 at 5.55 Å", "energy_meV_per_magnetic_atom": 89}, {"order": "spins opposed in 1/3 of the Co–Co pairs at 2.38 Å and 1/3 at 5.55 Å", "energy_meV_per_magnetic_atom": 179}, {"order": "spins opposed in all of the Co–Co pairs at 2.38 Å and none at 5.55 Å (0.5 μB on Co)", "energy_meV_per_magnetic_atom": 299}]}, "ground_state": {"method": "r²SCAN", "program": "dft", "energy_above_hull_meV_per_atom": 32}, "notes_on_the_results": {"notes": ["By their coarse meshes of k-points, the list's energies can be several meV off.", "The magnetic order is undecided, since the lowest states are too close to rank with confidence. One of them has a net moment of 3.1 μB per formula unit, and the values are for another. Spins are parallel out to 4.71 Å, and opposed in all of the Co–Co pairs at 5.55 Å and in all at 5.80 Å. The spins form alternating (001) layers, 5.4 Å apart.", "This is the lowest state found from ten collinear starts. The list's distances and energies, per Co, are from rougher runs with fewer k-points, on the structure relaxed from parallel spins. With the full k-points, and relaxed only where that promised a gain, this state lies 1.5 meV per Co below parallel spins. Relaxing this order promised next to no gain, so its structure is the one to which the parallel start relaxed. The list leaves out further states, from +179 up."]}}